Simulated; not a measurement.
{"fragment": "Cl", "formula": "Cl", "covered_by": "CH3*, 6 in the cell, or 5.4 a nm²", "face": "CoSi₂(111)", "about": "Part of a network of reactions for the thermal atomic layer deposition of CoSi2 on itself. The slab was cut from the crystal at rev-vdW-DF2's lattice (a = 5.349 Å), and is 10.7 Å thick, with its lowest 50% of atoms held and Si outermost. In rev-vdW-DF2 it had the lowest surface energy of 18 endings of 9 low-index faces that aren't polar, each in its smallest cell, at chemical potentials midway between those of the film's equilibria with its two neighbouring solids. In rev-vdW-DF2's tests of this slab with Cl, CO and an adatom, a finer k-mesh than the energies' moved an energy of adsorption by up to 0.02 eV (1.6%), a wider cell (where the site was the same) by 0.01 eV (1.2%), and more held layers by 0.09 eV (7.5%), where the percentages are of those energies' mean size.", "method": "Plane-wave PAW DFT in our DFT code. rev-vdW-DF2 made the structures and vibrations, from starts that learned potentials proposed, and r²SCAN+rVV10, optB88-vdW and RPBE are single points on those structures. optB88-vdW is close kin to rev-vdW-DF2, so their agreement shows little. RPBE has no dispersion, so it binds large fragments too weakly, to the slab and to each other. A star marks what is adsorbed. Energies are electronic, with no zero-point energy unless they say so. PET-MAD ran with D3 dispersion. The slab is Co36Si72, with its lowest 54 atoms held, in a cell of 1.12 nm² by 25 Å, with a dipole correction. Its k-mesh is 2×2 shifted for structures and 3×3 shifted for energies, which are extrapolated from a Gaussian smearing of 0.2 eV. Each energy had a search for lower electronic states. rev-vdW-DF2's also tested for a magnet, and the other methods have spin only where it found one. In a bond or a structure the slab's atoms are marked (s) and the layer's (l), and z is from the slab's highest atom under the layer alone. Atoms count as bonded within 1.22 times the sum of their covalent radii plus 0.1 Å, and hollows of different stacking aren't told apart. Wavenumbers are with the slab held still, so by the reduced mass the stretch of a bond to one of its atoms is too low, by up to about half where that atom is much the lighter. The layer is held still too, so the stretch of a heavy atom's bond to one of its light atoms can be several times too low. The layer's copies are spectators, and whatever the equation names is added to them. Every structure has that same count, which stay whole on the slab but are arranged anew, and its energy is taken against the layer alone, as its own search arranged it, which needn't be the lowest way. What is added can squeeze the spectators into the rest of a small cell, which can cost more than on a wide face at this coverage. Only a metal atom that is added, bare or in a complex, may bond to spectators, and not if one of its ligands is their like. Any other bond to one counts as another species, and so as another step. Whether such a layer would form, or last at a process's temperature, isn't tested here.", "the_layer_alone_in_rev-vdW-DF2": {"copies_by_their_bonds": {"C to 1 Si": 6}, "it_rebuilds_the_face": "It moves atoms of the slab by up to about 0.9 Å."}, "known_errors": ["Against 9 binding energies of H, O and small molecules on Ru, Rh and Ir, derived from measurements, the mean absolute error was 0.33 eV (29% of the mean size) in rev-vdW-DF2, 0.49 (43%) in r²SCAN+rVV10, 0.33 (29%) in optB88-vdW and 0.29 (25%) in RPBE. In rev-vdW-DF2, all of them were too strong. RPBE's error is mostly that of NH₃ and two alkanes, which it binds too weakly or not at all. In rev-vdW-DF2, 7 differences between them of over 0.2 eV (0.61 on average) were 25% off, and 100% had the right sign. So rev-vdW-DF2 missed our pass mark (0.2 eV and 25%, with differences under 50% off and 85% right in sign). Trends between faces are barely tested. No measured case had a halogen, a precursor or a large ligand, or was on Mo or a compound.", "That check is of clean faces. Among spectators only two values were checked, water's binding among O on Ru and CO's barrier to burning among O on Rh (with 0.44 of a layer, against the measured 0.5), and the mean absolute error was 0.18 eV (20% of the mean size) in rev-vdW-DF2, 0.33 (37%) in r²SCAN+rVV10, 0.18 (21%) in optB88-vdW and 0.27 (30%) in RPBE. These are too few for a pass.", "A lower arrangement may exist. A fragment that is no step's reactant has seldom had such a start.", "Of 161 random states and tops on covered faces, a search twice as long from another seed found one lower by over 0.1 eV for 29 (18%), by 1.12 eV at most, and only a higher one for 25. It found one for 1 of the 2 that had none.", "In 14 random cases with no spin in the narrower cells, VASP's r²SCAN+rVV10 gave the saddles' heights over their two ends within 0.008 eV of this program's on average (1.0% of their mean size), and 0.04 eV at worst."], "search": "The learned potential PET-MAD relaxed 121 starts, and then 64 changes to the lowest. Another learned potential relaxed the lowest again. DFT relaxed 4 of the proposed structures.", "reaction": "Cl(g) → Cl*", "its_energy_eV": {"covered": {"rev-vdW-DF2": -3.74, "r²SCAN+rVV10": -3.79, "optB88-vdW": -3.75, "RPBE": -3.24, "range": "0.55 eV, 15% of their mean size (0.05 eV without RPBE)", "signs": "agree"}, "clean": {"rev-vdW-DF2": -3.22, "r²SCAN+rVV10": -3.37, "optB88-vdW": -3.16, "RPBE": -2.75}}, "rise_from_the_clean_face_eV": {"rev-vdW-DF2": -0.52, "r²SCAN+rVV10": -0.42, "optB88-vdW": -0.59, "RPBE": -0.49, "range": "0.17 eV, 34% of their mean size (0.17 eV without RPBE)", "signs": "agree"}, "in_rev-vdW-DF2": {"bonded": "Cl to 1 Si", "bonded_on_the_clean_face": "Cl to 1 Co and 1 Si", "bonds_to_the_slab_Å": {"Cl1–Si(s)": [2.14]}, "bader_charge_e": -0.74, "work_function_eV": {"the_layer_alone": 4.24, "with_it": 4.5}, "to_the_nearest_spectators_Å": ["Cl1–H(l) 2.76", "Cl1–H(l) 2.78", "Cl1–H(l) 2.94"], "structure_Å": "Cl1 0.00 0.00 2.08; Si(s) -0.05 -0.02 -0.05; H(l) -2.76 -0.09 2.28; H(l) 1.39 -2.40 2.30; H(l) 2.90 -0.45 2.33"}, "notes_on_the_results": {"doubts": ["Cl*, with the layer, moves an atom of the slab by about 0.93 Å, so it doesn't simply lie on the face as that was cut."]}, "run_times": ["a search for a fragment's layers with the learned potential PET-MAD (168 atoms): 4,833 s on 16 vCPUs (AMD EPYC).", "anneals by molecular dynamics, and relaxations with a learned potential, and not DFT (132 atoms): 98 s on one shared H100.", "relaxations with a learned potential, and not DFT, 2 runs (132 to 133 atoms): 2 s each on one shared H100.", "rev-vdW-DF2 relaxation of a slab in our DFT code, 9 runs (132 to 133 atoms): 60 to 182 s each on 16 vCPUs (AMD EPYC, Intel Xeon).", "rev-vdW-DF2 single point on a slab in our DFT code, with a search for lower electronic states, 6 runs (132 to 133 atoms): 55 to 413 s each on 16 vCPUs (AMD EPYC, Intel Xeon).", "a search for a fragment's poses with the learned potential PET-MAD (109 atoms): 85 s on 16 vCPUs (AMD EPYC).", "a search for a fragment's poses among spectators with the learned potential PET-MAD (133 atoms): 1,407 s on 16 vCPUs (Intel Xeon).", "r²SCAN+rVV10 single point on a slab in our DFT code, with a search for lower electronic states, 3 runs (132 to 133 atoms): 137 to 630 s each on 16 vCPUs (AMD EPYC, Intel Xeon).", "optB88-vdW single point on a slab in our DFT code, with a search for lower electronic states, 3 runs (132 to 133 atoms): 59 to 80 s each on 16 vCPUs (AMD EPYC, Intel Xeon).", "RPBE single point on a slab in our DFT code, with a search for lower electronic states, 3 runs (132 to 133 atoms): 41 to 76 s each on 16 vCPUs (AMD EPYC, Intel Xeon).", "rev-vdW-DF2 force constants of an adsorbate by finite differences in our DFT code (133 atoms): 186 s on 16 vCPUs (Intel Xeon)."]}